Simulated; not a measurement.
{"formula": "Cu2HgGeSeS3", "space_group": "Cm", "property": "point defect", "of": {"defect": "N on Se's site"}, "method": {"name": "DD-RSH-CAM supercell at one k-point, with the atoms held where r²SCAN left them after a search in PBEsol, and corrected for its size", "program": "VASP 6.6.1, with our DFT code for the band gap and the permittivities, and pydefect 0.10.1 for the correction", "known_error": "Four deep acceptors' levels were 0.4 to 1.2 eV deeper than measured."}, "notes": ["Charges from +1 to −1 were calculated, in a supercell of 48 atoms whose images lie 10.3 Å apart. There, at one mean-value k-point, away from Γ, VASP relaxed eight defect structures with PBEsol, and then, with r²SCAN, the best at each charge that the defect held. A relaxation stops, often at its first step in the second functional, once it is predicted to gain under 4 meV more in the first or 8 meV in the second, and that gain is counted. One that runs out of steps may have up to 50 meV left. The size correction (after Kumagai and Oba) uses a static permittivity of 12.9 to 16.3 by axis, from our DFT code's perturbation theory with r²SCAN. That functional gives this crystal a direct gap of only 0.24 eV, so the permittivity is a rough one, from a coarse k-mesh that avoids the points of high symmetry.", "VASP then ran DD-RSH-CAM on two of the defect's structures and on the perfect cell, with the atoms held. Those are the states that were stable in r²SCAN or might become so, and the hybrid hasn't tested any other charge. The valence-band top is the perfect cell's highest level, moved by r²SCAN's step from its k-point to the true top, and the gap of 1.3 eV is DD-RSH-CAM's by our DFT code. These values leave out spin–orbit coupling, which hardly changes the ground state's gap. DD-RSH-CAM's share of exact exchange falls from 100% at short range to 8% at long range, which is the inverse of the crystal's electronic permittivity, and is half way between at 0.4 Å. In our tests DD-RSH-CAM gives Cu₂O its measured gap, but makes those of CuCl, CuBr and CuI 0.5 to 0.8 eV too wide.", "Only the nearest neighbours are listed, so longer bonds may be left out.", "The remaining notes are on the crystal's structure and ground state.", "r²SCAN puts Cu's and Ag's filled d levels too high, so such a compound's gap is typically 0.6 to 1.1 eV too narrow, and can close."], "caution": "Some of these results are doubtful; see the notes after them.", "values": {"host_band_gap_eV": 1.26, "stable_charges": [0, -1], "transition_levels": [{"charges": "0/-1", "above_valence_band_eV": 0.87, "below_conduction_band_eV": 0.39}]}, "structure": {"cell": {"a": 7.894, "b": 7.877, "c": 6.596, "beta": 126.21}, "sites": [["Cu", "4b", 0, 0.2351, 0], ["Hg", "2a", 0.4911, 0, 0.4839], ["Ge", "2a", 0.9815, 0, 0.4806], ["Se", "2a", 0.3548, 0, 0.7649], ["S", "2a", 0.8938, 0, 0.7505], ["S", "4b", 0.3546, 0.2751, 0.2156]], "relaxed_in": "r²SCAN", "starting_structure": "a calculated one from the Open Quantum Materials Database"}, "ground_state": {"method": "r²SCAN", "program": "our DFT code", "energy_above_hull_meV_per_atom": 24, "magnetic_order": "none"}, "notes_on_the_results": {"notes": ["Those differ slightly, which adds to the error of any difference between the runs, and can by itself fail a check.", "As the Fermi level rises through the gap, the defect's charge goes from 0 to −1. (0/−1) lies 0.87 eV above the valence-band top and 0.39 eV below the conduction-band bottom. No positive state was found to be stable in the gap.", "Counting from the valence-band top, the study from r²SCAN's energies, in HSE06's gap of 0.9 eV, has (0/−1) shallow, about 0.043 eV from the valence-band top by a hydrogen-like model.", "At a charge of −1, it has 1 Ge at 1.84 Å, 2 Cu at 2.00 Å and 1 Hg at 2.22 Å, where Se had 1 Ge at 2.38 Å, 2 Cu at 2.44 Å and 1 Hg at 2.64 Å. At a charge of 0, with one unpaired electron and 87% of the atoms' spin on one Cu, it has 1 Ge at 1.85 Å, 2 Cu at 1.99 Å and 1 Hg at 2.23 Å, where Se had 1 Ge at 2.38 Å, 2 Cu at 2.44 Å and 1 Hg at 2.64 Å.", "At a charge of 0, DD-RSH-CAM leaves a force of 1.2 eV/Å, net of any in the perfect cell, on an atom, so that state might gain up to some tenths of an eV by relaxing."]}, "run_times": {"this_property": ["Our DFT code, r²SCAN DFPT permittivity and Born charges with their ground state (8 atoms, 245 k-points, 11×11×11 k-mesh for the density and further k-points of its own for the field's response): 2.0 min on 16 vCPUs (AMD EPYC).", "Our DFT code, RPA@r²SCAN dielectric matrix at one q-point with its ground state (8 atoms, 4 k-points, 690 empty bands, 150 eV screening cutoff): 17 s on 16 vCPUs (AMD EPYC).", "Our DFT code, DD-RSH-CAM single point (8 atoms, 100 k-points): 81 s on 16 vCPUs (AMD EPYC).", "Our DFT code, DD-RSH-CAM's screened stand-in single point with band energies (8 atoms, 100 k-points, bands at 3 k-points): 2.0 min on 16 vCPUs (AMD EPYC).", "Our DFT code, r²SCAN single point (8 atoms, 60 k-points): 10 s on 4 vCPUs (AMD EPYC).", "Our DFT code, HSE06 single point with band energies, 2 runs (8 atoms, 100 k-points): 84 s (bands at 3 k-points) and 1.8 min (bands at 5 k-points) on 16 vCPUs (AMD EPYC).", "Our DFT code, HSE06 single point (8 atoms, 100 k-points): 56 s on 16 vCPUs (AMD EPYC).", "Our DFT code, r²SCAN single point with band energies (8 atoms, 128 k-points, bands at 4 k-points): 15 s on 4 vCPUs (AMD EPYC).", "Our DFT code, r²SCAN DFPT permittivity and Born charges with their ground state (8 atoms, 60 k-points): 2.8 min on 16 vCPUs (AMD EPYC).", "Our DFT code, r²SCAN DFPT Γ-point phonons with their ground state (8 atoms, 60 k-points): 13 min on 16 vCPUs (AMD EPYC).", "pydefect, finite-size charge corrections, 8 runs: 2 to 3 s each on 4 vCPUs, summing to 17 s.", "Its runs, timed or not, include those on the perfect crystal, and the semilocal search for the defect's structures."]}}